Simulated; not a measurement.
{"material": "amorphous SiO₂/largely crystalline HfO₂ with an oxide layer of 75% Rb and 25% Nb", "family": "dipole layers between amorphous silica and largely crystalline hafnia", "design": {"dopant": "Nb", "codopant": "Rb", "share": 75}, "added_cations_1e14_per_cm2": {"Nb": 1.81, "Rb": 5.44}, "method": "Learned potentials made this structure. NEP89 quenched the two films, and PET-MAD relaxed them, and then, with every mass set to 25 u, melted the middle of the stack at 5000 K, held it at 3200 K for 4.5 ps, cooled it to 1400 K in 9 ps and then to 100 K, and relaxed it. r²SCAN at 500 eV (PAW, Γ point, dipole correction) then relaxed it for up to 12 steps, towards 0.12 eV/Å. Atoms tagged 0 stayed where the potentials put them, and those tagged 2 moved as one body. The undoped stacks' and crystalline oxides' values were calculated beforehand in the DFT code, with the same PAW files. A threshold shift is the vacuum step of a blank, which is the same stack with a layer of HfO₂, less this stack's.", "check_against_measurements": "This method missed its check: for six elements, differences between mean shifts were 0.32 V off, where 0.25 was allowed and predicting no change gives 0.44. That supports a large change's direction, and not its size. The other quantities are unchecked. No measured shift was compared for Nb. No measured shift was compared for Rb.", "limits": "There is no silicon channel, gate metal or fixed charge, and the layer was put at the interface by hand. The potentials have no explicit long-range electrostatics. PET-MAD's energies favour large dipoles more than r²SCAN's do, so it probably exaggerates differences between layers. The slab's free faces can set its gap. The melt's height is fixed by an assumed volume for each oxide, which the added thickness mostly repeats.", "note": "This is one small glass. Its step scatters from glass to glass by 0.6 to 1.2 V, depending on the layer, so only the mean of many is a prediction. A state's shares are as the DFT code divides it among the atoms, and another division would give other shares.", "zero_of_the_shifts": "The blank only adds HfO₂ to HfO₂, which should shift nothing, yet its vacuum step lies 0.26 ± 0.05 V from that of the stack with no layer, for an unknown cause. So the zero of these shifts is unsure by about that much, and those from the blank were mostly more negative than the measured ones.", "threshold_shift_of_all_cells_V": {"mean": -1.664, "standard_error": 0.115, "cells": 126, "mean_from_the_stack_with_no_layer": -1.396}, "r2SCAN": {"vacuum_step_hafnia_less_silica_eV": 1.323, "slab_gap_eV": 2.898, "highest_filled_state_shares": {"O": 0.95, "Si": 0.0, "Hf": 0.05, "Rb": 0.0, "Nb": 0.0}, "lowest_empty_state_shares": {"O": 0.67, "Si": 0.29, "Hf": 0.0, "Rb": 0.05, "Nb": 0.0}, "threshold_shift_V": -2.824, "largest_force_left_eV_per_angstrom": 0.515, "dopants": {"Nb": {"effective_coordination_number": 4.76, "oxygen_bond_angstrom": 1.914, "share_of_its_oxygens_on_Si": 0.1, "share_of_its_oxygens_on_Hf": 0.8}, "Rb": {"effective_coordination_number": 5.7, "oxygen_bond_angstrom": 2.932, "share_of_its_oxygens_on_Si": 0.52, "share_of_its_oxygens_on_Hf": 0.48}}, "Si_O_Si_bridges": 46, "oxygens_on_one_Si": 4, "O_O_bonds": 0}, "structure_from_the_learned_potentials": {"cell_angstrom": [10.5, 10.5, 30.0], "elements": "O Si O O O O Si O O O Si O O O Si O O Si O Si O Si O O O Si O Si Si O Si Si O O O O Si O O O O O Si O O O O O Si Si Si Si O O O O O O O O Si O O Si Si Si O O Si O Si O O Hf O Hf Hf Hf Hf O Hf O Hf Hf O O Hf O Hf O Hf O Hf O O Hf O O O Hf O Hf O O O O O O O O O O Hf O O O O O O O O O O O Hf Hf Hf O Hf O O Hf O O O O Hf O Hf O Hf O O O Rb Rb O O O Rb O O Nb Nb Rb O Rb O Rb O", "tags": "0101000010011010010001010111010000100011110111101101010110111110100100111122112212211212121122221111122122211221212221111222122111121211122221211111111111111111", "positions_angstrom": [[2.121, 7.28, 5.448], [6.59, 8.66, 10.139], [10.264, 1.556, 8.184], [2.336, 3.82, 12.107], [2.691, 8.242, 7.938], [8.355, 8.876, 7.003], [4.831, 10.38, 6.332], [0.05, 10.174, 6.223], [9.056, 1.723, 18.664], [6.27, 8.581, 8.571], [0.687, 0.964, 6.96], [2.546, 9.252, 11.395], [9.601, 3.447, 9.793], [10.127, 7.461, 5.82], [1.528, 8.01, 11.506], [0.096, 8.623, 8.235], [5.405, 4.219, 6.598], [5.493, 5.967, 10.406], [1.073, 3.748, 7.788], [0.381, 2.865, 8.943], [3.674, 9.359, 5.754], [9.155, 3.03, 11.341], [3.021, 3.514, 5.925], [8.15, 8.254, 10.381], [0.8, 4.905, 5.465], [3.852, 4.326, 12.482], [8.519, 6.919, 12.556], [5.101, 1.598, 13.462], [0.868, 6.426, 6.032], [4.323, 5.243, 11.227], [1.425, 3.586, 6.213], [3.498, 0.993, 8.555], [4.831, 1.484, 5.858], [4.603, 10.494, 7.925], [6.485, 10.2, 10.724], [6.742, 6.724, 6.841], [9.913, 8.779, 6.773], [4.023, 2.496, 8.157], [3.56, 0.761, 10.127], [1.045, 5.66, 14.414], [8.237, 1.671, 11.136], [8.604, 4.229, 12.208], [6.857, 8.356, 7.085], [5.497, 7.596, 10.711], [2.13, 6.999, 12.554], [2.014, 1.152, 12.228], [6.95, 5.483, 10.87], [1.055, 6.288, 7.651], [2.443, 6.403, 14.027], [7.589, 5.516, 12.414], [1.317, 7.613, 8.541], [8.912, 8.301, 11.833], [0.813, 2.128, 5.81], [0.014, 8.515, 11.813], [2.126, 0.716, 7.702], [6.678, 1.184, 13.09], [1.514, 2.499, 10.014], [6.137, 9.443, 6.089], [10.474, 2.57, 12.149], [1.465, 7.249, 10.075], [3.175, 0.204, 11.613], [4.334, 7.229, 20.436], [3.596, 5.234, 13.808], [5.452, 5.758, 7.212], [7.415, 0.438, 11.883], [3.242, 7.932, 6.42], [4.287, 6.706, 6.605], [8.368, 9.739, 12.47], [4.372, 2.923, 6.614], [5.309, 5.519, 8.818], [1.503, 2.555, 11.648], [6.604, 5.386, 13.601], [4.448, 1.886, 20.765], [7.912, 5.737, 19.374], [2.626, 3.318, 22.53], [4.377, 4.732, 23.016], [4.531, 5.746, 19.068], [0.831, 5.655, 19.3], [4.376, 9.979, 23.03], [6.131, 5.844, 22.736], [6.145, 8.299, 20.393], [9.625, 3.314, 22.534], [0.876, 4.73, 23.016], [2.528, 8.436, 20.402], [2.936, 7.519, 15.05], [2.626, 0.592, 22.734], [9.686, 8.377, 20.457], [4.375, 8.605, 24.502], [9.438, 8.312, 17.053], [7.872, 3.357, 24.489], [4.481, 0.508, 19.227], [6.224, 1.665, 18.854], [9.627, 2.063, 24.118], [2.626, 8.566, 22.546], [4.373, 3.36, 24.487], [0.877, 9.978, 23.03], [7.908, 9.746, 20.928], [0.815, 7.125, 20.784], [7.863, 1.844, 20.82], [2.736, 7.934, 17.074], [0.955, 5.374, 17.193], [7.878, 4.73, 23.02], [0.876, 6.164, 24.547], [9.15, 9.533, 18.771], [4.377, 0.921, 24.546], [6.124, 3.32, 22.532], [6.124, 8.567, 22.546], [9.563, 4.447, 18.994], [7.807, 4.441, 20.913], [0.877, 0.92, 24.548], [0.879, 3.358, 24.487], [3.158, 1.864, 18.629], [2.627, 7.311, 24.126], [4.505, 4.449, 20.862], [7.882, 6.164, 24.55], [9.626, 0.587, 22.739], [6.128, 0.592, 22.736], [0.834, 4.419, 20.912], [6.2, 4.449, 18.844], [0.908, 2.017, 20.263], [0.9, 9.648, 20.789], [9.628, 5.842, 22.732], [9.625, 8.563, 22.545], [4.376, 6.165, 24.546], [6.104, 3.108, 20.44], [7.875, 9.977, 23.032], [6.127, 2.068, 24.117], [0.846, 8.58, 16.687], [2.676, 3.0, 20.325], [4.847, 1.769, 14.983], [8.918, 6.451, 16.206], [2.627, 2.068, 24.116], [4.284, 9.73, 20.858], [2.625, 5.844, 22.731], [2.695, 4.606, 19.068], [7.918, 7.2, 20.788], [9.689, 2.96, 20.377], [7.877, 0.919, 24.552], [9.628, 7.31, 24.126], [0.877, 8.605, 24.502], [6.128, 7.313, 24.127], [3.262, 9.443, 18.392], [7.872, 8.604, 24.503], [6.339, 6.951, 18.852], [7.179, 1.968, 8.572], [3.222, 3.584, 16.338], [2.15, 7.185, 18.813], [9.772, 3.518, 15.629], [4.746, 2.986, 12.609], [6.197, 7.506, 15.269], [8.491, 9.444, 15.931], [4.109, 6.448, 17.26], [10.296, 5.217, 15.798], [7.821, 0.528, 19.372], [7.062, 2.931, 16.285], [4.38, 0.323, 12.648], [0.882, 0.678, 17.912], [6.226, 9.736, 18.97], [9.904, 0.725, 14.49], [9.584, 6.975, 18.854]]}, "structure_after_r2SCAN": {"cell_angstrom": [10.5, 10.5, 30.0], "elements": "O Si O O O O Si O O O Si O O O Si O O Si O Si O Si O O O Si O Si Si O Si Si O O O O Si O O O O O Si O O O O O Si Si Si Si O O O O O O O O Si O O Si Si Si O O Si O Si O O Hf O Hf Hf Hf Hf O Hf O Hf Hf O O Hf O Hf O Hf O Hf O O Hf O O O Hf O Hf O O O O O O O O O O Hf O O O O O O O O O O O Hf Hf Hf O Hf O O Hf O O O O Hf O Hf O Hf O O O Rb Rb O O O Rb O O Nb Nb Rb O Rb O Rb O", "tags": "0101000010011010010001010111010000100011110111101101010110111110100100111122112212211212121122221111122122211221212221111222122111121211122221211111111111111111", "positions_angstrom": [[2.121, 7.28, 5.448], [6.674, 8.62, 10.126], [10.264, 1.556, 8.184], [2.669, 3.534, 12.079], [2.691, 8.242, 7.938], [8.355, 8.876, 7.003], [4.831, 10.38, 6.332], [0.05, 10.174, 6.223], [8.798, 0.816, 18.768], [6.27, 8.581, 8.571], [0.687, 0.964, 6.96], [2.653, 9.057, 11.491], [9.622, 3.417, 9.844], [10.127, 7.461, 5.82], [1.598, 7.832, 11.564], [0.096, 8.623, 8.235], [5.405, 4.219, 6.598], [5.555, 5.954, 10.401], [1.073, 3.748, 7.788], [0.381, 2.865, 8.943], [3.674, 9.359, 5.754], [9.265, 2.94, 11.413], [3.021, 3.514, 5.925], [8.226, 8.161, 10.337], [0.8, 4.905, 5.465], [4.118, 4.208, 12.483], [8.598, 6.721, 12.451], [5.213, 1.504, 13.417], [0.868, 6.426, 6.032], [4.418, 5.139, 11.173], [1.425, 3.586, 6.213], [3.498, 0.993, 8.555], [4.831, 1.484, 5.858], [4.603, 10.494, 7.925], [6.609, 10.138, 10.742], [6.742, 6.724, 6.841], [9.913, 8.779, 6.773], [4.023, 2.496, 8.157], [3.549, 0.66, 10.109], [1.113, 5.155, 14.438], [8.466, 1.502, 11.259], [8.463, 4.041, 12.224], [6.857, 8.356, 7.085], [5.586, 7.561, 10.73], [2.07, 6.761, 12.618], [1.912, 0.956, 12.092], [7.05, 5.411, 10.677], [1.055, 6.288, 7.651], [2.416, 6.046, 14.067], [7.574, 5.417, 12.277], [1.317, 7.613, 8.541], [8.984, 8.138, 11.798], [0.813, 2.128, 5.81], [0.079, 8.354, 11.813], [2.126, 0.716, 7.702], [6.761, 0.966, 13.125], [1.544, 2.492, 9.984], [6.137, 9.443, 6.089], [10.643, 2.743, 12.196], [1.523, 7.195, 10.062], [3.167, 0.068, 11.6], [4.068, 6.3, 20.521], [3.701, 5.046, 13.795], [5.452, 5.758, 7.212], [7.562, 0.29, 11.929], [3.242, 7.932, 6.42], [4.287, 6.706, 6.605], [8.443, 9.536, 12.494], [4.372, 2.923, 6.614], [5.309, 5.519, 8.818], [1.613, 2.466, 11.626], [6.359, 5.414, 13.229], [4.193, 0.957, 20.925], [7.668, 4.82, 19.512], [2.384, 2.349, 22.659], [4.134, 3.763, 23.145], [4.302, 4.824, 19.179], [0.575, 4.751, 19.395], [4.134, 9.01, 23.159], [5.889, 4.875, 22.865], [5.89, 7.378, 20.525], [9.383, 2.345, 22.663], [0.634, 3.76, 23.145], [2.263, 7.502, 20.555], [2.851, 7.101, 15.173], [2.384, -0.377, 22.863], [9.448, 7.432, 20.594], [4.133, 7.636, 24.63], [9.229, 7.477, 17.177], [7.63, 2.388, 24.618], [4.254, -0.371, 19.392], [5.988, 0.763, 18.995], [9.385, 1.094, 24.247], [2.383, 7.597, 22.675], [4.131, 2.391, 24.616], [0.635, 9.008, 23.159], [7.665, 8.798, 21.047], [0.544, 6.158, 20.921], [7.635, 0.891, 20.96], [2.497, 7.146, 17.226], [0.702, 4.508, 17.239], [7.636, 3.761, 23.148], [0.634, 5.195, 24.676], [8.95, 8.636, 18.928], [4.135, -0.048, 24.675], [5.881, 2.35, 22.661], [5.882, 7.598, 22.675], [9.326, 3.537, 19.114], [7.569, 3.482, 21.023], [0.635, -0.049, 24.677], [0.637, 2.389, 24.616], [2.967, 1.019, 18.741], [2.385, 6.342, 24.254], [4.261, 3.515, 20.953], [7.64, 5.194, 24.679], [9.384, -0.382, 22.868], [5.886, -0.377, 22.865], [0.6, 3.484, 21.012], [5.965, 3.533, 18.954], [0.673, 1.099, 20.378], [0.655, 8.701, 20.904], [9.386, 4.873, 22.861], [9.382, 7.594, 22.674], [4.134, 5.196, 24.674], [5.861, 2.18, 20.583], [7.633, 9.008, 23.161], [5.885, 1.099, 24.246], [0.61, 7.771, 16.745], [2.428, 2.118, 20.453], [4.878, 1.683, 14.918], [8.815, 5.706, 16.106], [2.385, 1.099, 24.244], [4.05, 8.779, 20.975], [2.383, 4.875, 22.86], [2.437, 3.754, 19.179], [7.67, 6.257, 20.916], [9.457, 2.044, 20.512], [7.635, -0.051, 24.68], [9.386, 6.341, 24.254], [0.635, 7.636, 24.63], [5.886, 6.344, 24.256], [3.066, 8.594, 18.493], [7.63, 7.635, 24.632], [6.096, 6.046, 18.967], [6.613, 2.699, 9.404], [2.993, 2.858, 16.463], [1.776, 6.385, 18.897], [9.686, 2.894, 15.372], [5.093, 2.903, 12.518], [5.955, 6.754, 15.593], [8.249, 8.674, 16.139], [3.794, 5.577, 17.383], [10.247, 4.56, 15.71], [7.597, -0.404, 19.522], [7.049, 2.093, 16.67], [4.381, 0.318, 12.59], [0.694, -0.212, 18.086], [5.996, 8.833, 19.105], [9.674, 0.057, 14.875], [9.309, 6.076, 18.914]]}, "run_times": ["melt and quench of 2 cells with the learned potential PET-MAD, 64 runs (160 atoms): 2,134 to 6,205 s each on 4 vCPUs (AMD EPYC, Intel Xeon).", "r²SCAN relaxation, 126 runs (160 atoms): 122 to 906 s each on 16 vCPUs (AMD EPYC, Intel Xeon).", "HSE06 single point, 4 runs (160 atoms): 405 to 897 s each on 16 vCPUs (AMD EPYC, Intel Xeon)."]}